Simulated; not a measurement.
{"formula": "NaCdIn2", "space_group": "Cmcm", "property": "electric field gradients and quadrupole couplings", "method": {"name": "r²SCAN", "program": "dft", "known_error": "In our tests on 74 crystals, 83 quadrupole couplings of various elements lay typically 10% from the measured ones, and within 25% four times in five, though small ones can be far off."}, "notes": ["The gradients are for atoms at rest. Vzz is the tensor's principal value of largest size. A coupling is the size of eQVzz/h, for the isotope's tabulated quadrupole moment Q (Stone, IAEA, INDC(NDS)-0833, 2021).", "Spin–orbit coupling is left out, which can move the gradients at and beside In. In our tests it moved some heavy elements' by next to nothing, and Bi's in Bi₂Se₃ by over half."], "caution": "Some of these results are doubtful; see the notes after them.", "values": {"sites": {"Na": {"Vzz_1e21_V_per_m2": 0.29, "asymmetry": 0.3, "isotope": "23Na", "quadrupole_coupling_size_MHz": 0.718, "highest_NQR_line_MHz": 0.364}, "Cd": {"Vzz_1e21_V_per_m2": 3.47, "asymmetry": 0.68}, "In": {"Vzz_1e21_V_per_m2": -5.83, "asymmetry": 0.06, "Vzz_axis": "towards a neighbouring In", "isotope": "115In", "quadrupole_coupling_size_MHz": 109, "highest_NQR_line_MHz": 18.1}}}, "structure": {"cell": {"a": 4.809, "b": 11.104, "c": 7.685}, "sites": [["Na", "4c", 0, 0.0767, 0.25], ["Cd", "4c", 0, 0.7886, 0.25], ["In", "8f", 0, 0.3708, 0.0526]], "relaxed_in": "r²SCAN", "starting_structure": "a calculated one from the Alexandria database"}, "ground_state": {"method": "r²SCAN", "program": "dft", "energy_above_hull_meV_per_atom": 0, "magnetic_order": "none"}, "notes_on_the_results": {"notes": ["Among the atoms of In, Vzz lies along 2 different directions.", "By Löwdin's projections, In's p orbital along the axis of Vzz holds 0.87 electrons, and the two across it 0.82 each on average. These counts move charge from anions to cations, so they compare only between sites with like neighbours, and to about 0.03 electron. In our tests an imbalance of under 0.2 electron followed the gradient poorly.", "At Na and Cd, a coarser mesh of k-points may change the gradient by up to a quarter, or by 0.04 × 10²¹ V/m² where it is small."]}, "run_times": {"this_property": ["r²SCAN single point with electric field gradients, 2 runs (8 atoms): 18 s (960 k-points) and 34 s (1,920 k-points) on 16 vCPUs (Intel Xeon).", "r²SCAN single point (8 atoms, 540 k-points): 22 s on 4 vCPUs (AMD EPYC).", "Together these used 15 vCPU-minutes."]}}